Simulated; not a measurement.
{"formula": "Rh2Ge3S3", "space_group": "R-3", "property": "Bader charges", "method": {"name": "r²SCAN, with Bader's analysis of the density", "program": "our DFT code", "known_error": "In our tests on over 100 crystals, our DFT code's and VASP's mean charges of an element differed by 0.01 e in the median, and by about 0.3 e at most, in perchlorates, where our DFT code's match a calculation with all the electrons."}, "notes": ["A Bader charge is not an oxidation state: in a salt it's usually smaller, and in an alloy it also counts how the atoms share the space.", "Our own script averages the atoms' charges, and gives any maximum of the density on a bond between two like atoms of a non-metal or metalloid to those atoms."], "structure": {"cell": {"a": 11.743, "c": 14.449}, "sites": [["Rh", "6c", 0, 0, 0.2489], ["Rh", "18f", 0.0007, 0.4988, 0.7527], ["Ge", "18f", 0.0173, 0.1801, 0.3392], ["Ge", "18f", 0.0564, 0.599, 0.6018], ["S", "18f", 0.0259, 0.1883, 0.8339], ["S", "18f", 0.0501, 0.5959, 0.0953]], "relaxed_in": "r²SCAN", "starting_structure": "a calculated one from the Materials Project"}, "values": {"mean_charges_e": {"Rh": -0.1, "Ge": 0.77, "S": -0.7}, "mean_basin_volumes_Å3": {"Rh": 17.1, "Ge": 15.8, "S": 20.3}}, "ground_state": {"method": "r²SCAN", "program": "our DFT code", "energy_above_hull_meV_per_atom": 0, "magnetic_order": "none"}, "notes_on_the_results": {"notes": ["The remaining notes are on the crystal's structure and ground state.", "At its size, the gap in r²SCAN is typically 20 to 40% too narrow, by our tests, and can be under half the real one."]}, "run_times": {"this_property": ["Our DFT code, r²SCAN single point with Bader charges (32 atoms, 81 k-points): 22 s on 16 vCPUs (AMD EPYC)."]}}